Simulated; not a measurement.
{"property": "how strain changes a hop's barrier", "host": "orthorhombic Si2N2O", "formula": "Si2N2O", "defect": "an interstitial P", "symbol": "P_i", "method": "Plane-wave PAW DFT, in a supercell of 160 sites with one k-point away from Γ, Gaussian smearing of 0.01 eV and no symmetry, at 0 K and without vibrations, dispersion or spin–orbit coupling. The starts are the lowest form and the highest saddle of the lowest path for long-range travel that a search with elastic bands had found in r²SCAN, without strain and with an older build. r²SCAN relaxed the atoms to 0.005 eV/Å without strain, and to 0.01 at each strain of the series. The saddle, to twice those forces, came from a minimum-mode search that tested its curvature and order once but not its ends, and was mostly followed by relaxations across that mode and our own Newton steps along it. HSE06 and PBEsol each moved the atoms again, without strain. Each method has its own lattice and elastic constants, and its cutoff's middle is 570 eV in r²SCAN, 510 eV in HSE06 and 510 eV in PBEsol. Each relaxed cell was searched for lower electronic states. A strained one starts from the unstrained structure and magnetic order, so another form may come lower under strain. Dipoles come from the stress less the perfect supercell's, averaged over the defect's own symmetry. Charged formation energies have Kumagai and Oba's correction, with r²SCAN's static permittivity and its slope in the strain. Their dipoles take the band edge's own slope, in place of the program's estimated offset. A barrier is a plain difference of energies.", "known_error": "This kind missed its check against measurements. The main methods missed five measured migration volumes, all small, by 93% of their mean size on average. Only one was in a host with a gap, germanium, where r²SCAN has the right sign but over twice the size. No saddle's anisotropy was checked. A migration volume can depend on the supercell's size, mostly in oxides and Ge. In r²SCAN a larger supercell changed 13 of 77 migration volumes by over 10% and 0.5 Å³, with a median of 19% among those. Ten of them were among the 32 in oxides, and two among the five in Ge.", "definitions": "Strain and stress are positive in tension. The conventional cell's a lies along x and its b in the plane of x and y, and tensors are listed as xx, yy, zz, yz, xz and xy. The elastic dipole is minus the formation energy's slope in the strain, with the atoms' chemical potentials fixed. The relaxation volume is that energy's slope in the pressure, where 1 Å³ is 6.24 meV/GPa. It's the crystal's change of volume at a fixed number of sites. An atom's listed neighbours are only its nearest, and may leave out bonds that are over about a tenth longer. A charged defect's values depend on where its electrons go, and have the Fermi level tied to the valence band's top unless they name the conduction band. Where a strain splits either edge, dipoles and slopes take its mean. The barrier is the saddle's energy over the lowest form's, which needn't lie beside it, and leaves out the defect's formation. The migration dipole is the saddle's less the mean over the lowest form's orientations, and a positive migration volume means that pressure raises the barrier. Under biaxial strain the crystal is a film on the named plane with a free face, and under uniaxial stress a bar along the named direction with free sides, both by linear elasticity.", "notes": ["This charge needn't be the stable one at a given Fermi level.", "The series changes the barrier by more than the margin at which the search met another saddle on this path. No such rival was strained, so at the larger strains this needn't be the barrier to travel.", "Without strain, one such path runs only along one line, or any equivalent one, and the search found none as low that spreads further.", "At a biaxial strain of -2% in r²SCAN, the lowest form may have changed its form, as an atom moved 0.44 Å."], "host_crystal": {"space_group": "Cmc2_1", "a_b_c_Å": {"r²SCAN": [8.885, 5.501, 4.856], "HSE06": [8.887, 5.506, 4.857], "PBEsol": [8.92, 5.517, 4.864]}, "volume_per_atom_Å3": {"r²SCAN": 11.87, "HSE06": 11.88, "PBEsol": 11.97}, "bulk_modulus_GPa": {"r²SCAN": 134, "HSE06": 143, "PBEsol": 123}, "elastic_constants_in_r²SCAN_GPa": {"C11": 322, "C12": 78, "C13": 51, "C22": 245, "C23": 31, "C33": 338, "C44": 144, "C55": 64, "C66": 79}, "band_gap_eV": {"r²SCAN": 5.63, "HSE06": 6.59, "PBEsol": 4.95}, "gap_under_pressure_meV_per_GPa": {"r²SCAN": 66.4, "HSE06": 57.8, "PBEsol": 64.8}}, "lowest_form": {"charge": -1, "net_spin_μB": 0, "structure_in_r²SCAN": {"point_group_within_0.1_Å": "m", "in_words": "One P lies between the sites, with 1 O at 1.57 Å and 2 Si at 2.15 Å. One O lies between the sites, with 1 P at 1.57 Å. One O has 2 Si at 1.62 Å, and lies 0.44 Å from a site of O, which in the perfect crystal has 2 neighbours at a mean 1.62 Å. A site of O, which in the perfect crystal has 2 neighbours at a mean 1.62 Å, is empty, with 2 Si at 1.78 Å from its middle. The host's other largest moves are N by 0.33 Å and N by 0.32 Å.", "nearest_atoms_Å": ["O 0.00 -0.05 -0.45", "O 0.00 2.05 -1.64", "P 0.00 -0.52 1.04", "Si -1.54 2.00 -1.15", "Si 1.54 2.00 -1.15", "Si 1.74 -1.77 1.30", "Si -1.74 -1.77 1.30", "N -2.83 -0.61 0.55", "N 2.83 -0.61 0.56"]}, "Bader_charges_and_volumes_in_r²SCAN": "P -0.41 e and 21.7 Å³; O -1.51 e and 14.9 Å³; O -1.69 e and 14.6 Å³; the perfect host's N -2.41 e and 17.5 Å³; the perfect host's O -1.70 e and 17.9 Å³; the perfect host's Si +3.26 e and 3.0 Å³", "elastic_dipole_eV": {"r²SCAN": [21.6, 7.4, 8.2, -2.7, 0.0, 0.0], "HSE06": [20.7, 5.7, 7.2, -2.6, 0.0, 0.0], "PBEsol": [18.3, 4.1, 5.7, -1.7, 0.0, 0.0]}, "relaxation_volume_Å3": {"r²SCAN": 13.6, "HSE06": 11.2, "PBEsol": 10.9}, "relaxation_volume_with_the_Fermi_level_at_the_conduction_band_Å3": {"r²SCAN": 3.0, "HSE06": 2.0, "PBEsol": 0.5}}, "saddle": {"charge": -1, "net_spin_μB": 0, "structure_in_r²SCAN": {"point_group_within_0.1_Å": "1", "in_words": "One P lies between the sites, with 1 N at 2.11 Å, 1 O at 2.39 Å and 3 Si at 2.50 to 2.51 Å. The host's other largest moves are N by 0.54 Å and O by 0.38 Å.", "nearest_atoms_Å": ["P 0.00 0.00 0.00", "N 1.43 1.53 -0.24", "O -0.53 -2.33 0.12", "Si 1.11 -2.20 0.43", "Si 0.96 1.27 -1.94", "Si 2.45 0.25 0.49", "N 2.52 -1.34 -0.26", "O -0.57 1.33 -2.51"]}, "Bader_charges_and_volumes_in_r²SCAN": "P -0.64 e and 23.5 Å³", "elastic_dipole_eV": {"r²SCAN": [16.3, 0.8, 6.7, 3.0, 0.6, 0.0], "HSE06": [14.6, -1.2, 5.5, 2.8, 0.3, 0.2], "PBEsol": [13.8, -0.4, 5.0, 3.1, 0.6, -0.1]}, "relaxation_volume_Å3": {"r²SCAN": 8.1, "HSE06": 5.7, "PBEsol": 6.6}, "relaxation_volume_with_the_Fermi_level_at_the_conduction_band_Å3": {"r²SCAN": -2.6, "HSE06": -3.6, "PBEsol": -3.7}}, "hop": {"largest_moves_between_its_ends": "P by (-0.3, -1.4, -0.2) Å", "barrier_eV": {"r²SCAN": 1.49, "HSE06": 1.41, "PBEsol": 1.2}, "migration_dipole_eV": {"r²SCAN": [-5.3, -6.5, -1.5, 3.0, 0.6, 0.0], "HSE06": [-6.1, -6.9, -1.6, 2.8, 0.3, 0.2], "PBEsol": [-4.5, -4.5, -0.6, 3.1, 0.6, -0.1]}, "migration_volume_Å3": {"r²SCAN": -5.5, "HSE06": -5.5, "PBEsol": -4.2}, "slopes_of_the_barrier": {"meV_per_%_of_biaxial_strain": {"(0 0 1)": {"r²SCAN": 115, "HSE06": 125, "PBEsol": 88}}, "meV_per_%_of_strain_under_uniaxial_stress": {"[1 0 0]": {"r²SCAN": 31, "HSE06": 36, "PBEsol": 31}}}, "classical_rates_with_an_assumed_prefactor_of_1e13_per_s": {"at_400_°C": {"log10_of_hops_per_s": {"r²SCAN": 1.8, "HSE06": 2.4, "PBEsol": 4.0}, "factor_at_1_GPa_of_pressure": {"r²SCAN": 1.8, "HSE06": 1.8, "PBEsol": 1.6}, "range_of_the_methods_in_decades": 2.2}}}, "agreement_of_the_methods": "Each of the defect's volumes and slopes has 3 methods. Of the 7 that aren't close to zero, they agree on every sign, and their range is a median 29% of the largest size.", "series_in_r²SCAN": {"hydrostatic_pressure": {"volume_change_%": [-1.5, 0.0, 1.5], "pressure_GPa": [1.95, 0.0, -2.08], "lowest_form": {"mean_distance_from_P_to_its_1_nearest_O_Å": [1.574, 1.572, 1.57]}, "saddle": {"mean_distance_from_P_to_its_1_nearest_N_Å": [2.09, 2.107, 2.129]}, "barrier_eV": [1.43, 1.491, 1.567]}, "biaxial_strain_on_(0 0 1)": {"strain_%": [-2.0, -1.0, 0.0, 1.0, 2.0], "stress_GPa": [-6.44, -3.37, 0.0, 3.68, 7.53], "volume_change_per_unit_strain": 1.76, "lowest_form": {"mean_distance_from_P_to_its_1_nearest_O_Å": [1.604, 1.575, 1.572, 1.569, 1.567]}, "saddle": {"mean_distance_from_P_to_its_1_nearest_N_Å": [2.097, 2.101, 2.107, 2.115, 2.134]}, "barrier_eV": [1.35, 1.395, 1.491, 1.622, 1.776]}, "uniaxial_stress_along_[1 0 0]": {"strain_%": [-1.0, 0.0, 1.0], "stress_GPa": [-2.91, 0.0, 2.94], "volume_change_per_unit_strain": 0.57, "lowest_form": {"mean_distance_from_P_to_its_1_nearest_O_Å": [1.572, 1.572, 1.572]}, "saddle": {"mean_distance_from_P_to_its_1_nearest_N_Å": [2.204, 2.107, 2.061]}, "barrier_eV": [1.458, 1.491, 1.526]}}, "run_times": ["r²SCAN relaxation and search for lower states of the perfect supercell, in the DFT code (160 atoms): 101 s on 8 vCPUs (AMD EPYC).", "r²SCAN relaxation and search for lower states, in the DFT code (161 atoms): 191 s on 8 vCPUs (AMD EPYC).", "r²SCAN relaxations and searches for lower states under strain of the perfect supercell, in the DFT code, 3 runs (160 atoms): 156 to 574 s each on 8 vCPUs (AMD EPYC).", "r²SCAN relaxations and searches for lower states under strain, in the DFT code (161 atoms): 1,239 s on 8 vCPUs (AMD EPYC).", "r²SCAN saddle search and search for lower states, in the DFT code (161 atoms): 963 s on 8 vCPUs (AMD EPYC).", "r²SCAN saddle searches and searches for lower states under strain, in the DFT code (161 atoms): 2,878 s on 8 vCPUs (AMD EPYC).", "HSE06 relaxation and search for lower states of the perfect supercell, in the DFT code (160 atoms): 24 s on one H200.", "HSE06 relaxation and search for lower states, in the DFT code (161 atoms): 25 s on one H200.", "HSE06 saddle search and search for lower states, in the DFT code (161 atoms): 31 s on one H200.", "PBEsol relaxation and search for lower states of the perfect supercell, in the DFT code (160 atoms): 53 s on 8 vCPUs (AMD EPYC).", "PBEsol relaxation and search for lower states, in the DFT code (161 atoms): 120 s on 8 vCPUs (AMD EPYC).", "PBEsol saddle search and search for lower states, in the DFT code (161 atoms): 135 s on 8 vCPUs (AMD EPYC)."]}